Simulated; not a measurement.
{"material": "VNi₂ on CdSe(10-10)", "family": "metallic compounds on III–V and II–VI semiconductors", "design": {"semiconductor": "CdSe", "face": "(10-10)", "contact": "VNi2"}, "name": "VNi₂ on CdSe(10-10)", "semiconductor": "CdSe", "semiconductor_face": "(10-10)", "contact": "VNi2", "contact_structure": "relaxed from COD 1523674", "contact_space_group": "Immm", "spin": "none, so any magnetic order is left out", "terminating_element": null, "segregated_element": null, "method": "Periodic cells of alternating semiconductor and contact, each with two interfaces and its own orientation of the contact, which takes the strain. The learned potential PET-MAD chose each cell's endings and arrangement. Our DFT code then relaxed all but the semiconductor's middle in r²SCAN (PAW, 480 eV). A barrier joins r²SCAN's Fermi level to the bulk's HSE06 band edges through the electrostatic potential in that middle, with spin–orbit coupling in the valence edge. It and the interface energy are means of the cell's two interfaces. The interface energy is against the bulk semiconductor and the strained contact, whose strain energy is the learned potential's, at the chemical potentials given, which are in the middle of any range that is left free, and against the pure element for any added atoms. That with no reservoir has each cell at the potentials that favour it least, of those that the two crystals allow. A relaxation has settled once its forces are under 0.12 eV/Å and the next step promises under 0.03 eV, or once they are under 0.35 eV/Å and two steps have gained under 0.03 eV.", "check_against_measurements": {"summary": "This method failed its comparison with measurements on such contacts. Against 47 published barriers of cleanly laid contacts on III–V crystals, nearly all pure metals and two on an antimony-covered face, it was 0.30 eV off (root mean square), and 0.19 eV too low on average. The difference between two contacts on one crystal was 0.22 eV off, which is worse than the 0.17 eV of predicting none, though the difference between two semiconductors under one metal did beat that. These compounds, the ordered alloys and interface energies are unchecked. So these values are this method's, and aren't known to be a real contact's.", "properties": {}}, "notes": ["every interface is clean and at 0 K; the search lets the outer 3 to 4 Å of each crystal mix, which for a reactive metal can take up most or all of the contact, as that may be only 11 Å thick", "the search is short and can miss the lowest arrangement, and the barriers have no image lowering or band bending", "the k-mesh is shifted to leave out the zone's centre, so states at a band's very edge aren't sampled; a negative barrier means that the Fermi level lies in the band, and its size is rough", "VASP supplied the band edges' small steps from the k-mesh to the true extrema, and the spin–orbit shift", "the comparison with measurements above has no II–VI crystal; in a separate one, electron barriers on ZnS, ZnTe and CdTe were nearly 0.4 eV too low"], "caution": "Some of these results are doubtful; see the notes after them.", "electron_barrier_eV": -0.29, "hole_barrier_eV": 1.71, "hse06_band_gap_eV": 1.41, "interface_energy_J_per_m2": 1.05, "interface_energy_with_no_reservoir_J_per_m2": 1.48, "values_are": "means over the cells", "cells_without_a_result": 0, "barrier_standard_error_eV": 0.09, "barrier_standard_error_is": "from the difference between a cell's two interfaces", "chemical_potentials_against_the_elements_eV": {"Cd": -0.76, "Se": -0.76, "V": -0.34, "Ni": -0.17}, "cells": [{"contact_face": "(001)", "contact_strains_percent": [4.3, 0.3], "area_angstrom2": 92.4, "formula": "Cd37Ni79Se41V40", "electron_barrier_eV": -0.46, "hole_barrier_eV": 1.87, "interface_energy_J_per_m2": 1.11, "rough_electron_barriers_at_the_semiconductors_upper_and_lower_faces_from_the_field_in_its_middle_eV": [-0.59, -0.33], "depth_of_the_deepest_atom_whose_bonding_differs_from_the_bulks_angstrom": 4.2, "k_mesh": [4, 2, 1], "largest_force_eV_per_angstrom": 0.086, "relaxation_settled": true, "thickest_mixed_layer_angstrom": 0.0, "contact_atoms": 119, "contact_atoms_over_3.6_angstrom_from_the_semiconductors": 80, "structure_from_the_learned_potential": {"lattice_angstrom": [[0.0, 7.089, 0.0], [-13.038, 0.0, 0.0], [-5.414, -1.589, 39.006]], "species": ["Ni", "Ni", "Ni", "Ni", "Ni", "Ni", "Ni", "Ni", "Ni", "Ni", "V", "V", "V", "V", "V", "V", "V", "V", "V", "V", "Ni", "Ni", "Ni", "Ni", "Ni", "Ni", "Ni", "Ni", "Ni", "Se", "Se", "Se", "Se", "Se", "Se", "Cd", "Cd", "Cd", "Se", "Cd", "Se", "Se", "Cd", "Cd", "Cd", "Se", "Cd", "Se", "Cd", "Se", "Cd", "Se", "Cd", "Se", "Cd", "Se", "Cd", "Se", "Cd", "Se", "Cd", "Se", "Cd", "Se", "Cd", "Se", "Cd", "Se", "Cd", "Se", "Cd", "Se", "Cd", "Se", "Cd", "Se", "Cd", "Se", "Cd", "Se", "Cd", "Se", "Cd", "Se", "Cd", "Se", "Cd", "Se", "Cd", "Se", "Cd", "Se", "Cd", "Cd", "Se", "Se", "Se", "Cd", "Cd", "Cd", "Cd", "Cd", "Se", "Se", "Se", "Se", "Se", "Ni", "Ni", "Ni", "Ni", "Ni", "Ni", "Ni", "Ni", "Ni", "Ni", "V", "V", "V", "V", "V", "V", "V", "V", "V", "V", "Ni", "Ni", "Ni", "Ni", "Ni", "Ni", "Ni", "Ni", "Ni", "Ni", "Ni", "Ni", "Ni", "Ni", "Ni", "Ni", "Ni", "Ni", "Ni", "Ni", "V", "V", "V", "V", "V", "V", "V", "V", "V", "V", "Ni", "Ni", "Ni", "Ni", "Ni", "Ni", "Ni", "Ni", "Ni", "Ni", "Ni", "Ni", "Ni", "Ni", "Ni", "Ni", "Ni", "Ni", "Ni", "Ni", "V", "V", "V", "V", "V", "V", "V", "V", "V", "V", "Ni", "Ni", "Ni", "Ni", "Ni", "Ni", "Ni", "Ni", "Ni", "Ni"], "cartesian_positions_angstrom": [[-1.512, 1.987, -15.249], [-6.739, 1.949, -15.229], [-1.507, 5.514, -15.238], [-6.747, 5.518, -15.22], [-11.954, 1.978, -15.222], [-4.129, 1.972, -15.217], [-4.135, 5.504, -15.209], [-11.964, 5.507, -15.208], [-9.361, 5.531, -15.174], [-9.372, 1.96, -15.161], [-2.768, 0.185, -14.117], [-10.693, 3.762, -14.098], [-7.909, 3.715, -14.092], [-0.132, 0.208, -14.108], [-5.523, 0.189, -14.082], [-0.319, 3.75, -14.08], [-5.34, 3.727, -13.934], [-8.158, 0.195, -13.908], [-2.858, 3.74, -13.841], [-10.668, 0.18, -13.774], [-1.505, 1.846, -12.783], [-1.4, 5.666, -12.78], [-6.737, 1.928, -12.757], [-6.698, 5.517, -12.753], [-9.249, 5.174, -12.732], [-4.12, 1.686, -12.747], [-12.013, 2.19, -12.744], [-4.098, 5.794, -12.738], [-9.384, 2.297, -12.678], [-12.587, 0.033, -11.793], [-9.26, 0.161, -11.642], [-4.213, 3.754, -11.64], [-0.55, 3.729, -11.616], [-7.721, 3.717, -11.564], [-5.671, 0.183, -11.521], [-2.629, 0.081, -11.037], [-10.794, 3.894, -10.98], [-2.362, 2.554, -9.868], [-10.841, 4.266, -8.322], [-2.23, 0.022, -8.301], [-6.495, 4.306, -8.368], [-2.201, 4.398, -8.016], [-10.871, 6.803, -7.789], [-6.476, 6.764, -7.715], [-8.569, 3.61, -6.941], [-8.69, 0.882, -6.951], [-4.486, 3.582, -6.87], [-4.352, 0.897, -6.861], [-13.008, 3.519, -6.883], [-13.063, 0.832, -6.943], [-4.346, 7.088, -4.391], [-4.346, 4.424, -4.391], [-13.038, 7.088, -4.391], [-13.038, 4.424, -4.391], [-8.692, 7.088, -4.391], [-8.692, 4.424, -4.391], [-6.519, 3.544, -3.136], [-6.519, 0.879, -3.136], [-2.173, 3.544, -3.136], [-2.173, 0.879, -3.136], [-10.865, 3.544, -3.136], [-10.865, 0.879, -3.136], [-2.173, 7.088, -0.627], [-2.173, 4.424, -0.627], [-10.865, 7.088, -0.627], [-10.865, 4.424, -0.627], [-6.519, 7.088, -0.627], [-6.519, 4.424, -0.627], [-4.346, 3.544, 0.627], [-4.346, 0.879, 0.627], [-13.038, 3.544, 0.627], [-13.038, 0.879, 0.627], [-8.692, 3.544, 0.627], [-8.692, 0.879, 0.627], [-13.038, 7.088, 3.136], [-13.038, 4.424, 3.136], [-8.692, 7.088, 3.136], [-8.692, 4.424, 3.136], [-4.346, 7.088, 3.136], [-4.346, 4.424, 3.136], [-2.173, 3.544, 4.391], [-2.173, 0.879, 4.391], [-10.865, 3.544, 4.391], [-10.865, 0.879, 4.391], [-6.519, 3.544, 4.391], [-6.519, 0.879, 4.391], [-10.863, 7.116, 6.869], [-10.866, 4.416, 6.978], [-6.504, 7.093, 6.88], [-6.533, 4.422, 6.904], [-2.179, 7.09, 6.877], [-2.159, 4.419, 6.905], [-8.664, 3.321, 7.891], [-0.026, 3.318, 7.894], [-4.341, 0.909, 8.09], [-8.72, 0.756, 8.261], [-13.006, 0.754, 8.263], [-4.347, 3.698, 8.3], [-4.339, 6.269, 10.072], [-9.393, 0.402, 10.836], [-12.332, 0.402, 10.84], [-4.342, 3.711, 11.006], [-6.505, 0.401, 11.481], [-1.324, 3.913, 11.481], [-2.181, 0.401, 11.491], [-7.372, 3.914, 11.478], [-10.86, 3.93, 11.49], [-10.858, 6.03, 12.551], [-10.858, 1.838, 12.569], [-3.047, 5.574, 12.618], [-5.61, 5.586, 12.616], [-8.171, 5.848, 12.633], [-0.49, 5.834, 12.642], [-0.464, 2.034, 12.67], [-8.202, 2.023, 12.662], [-3.014, 2.258, 12.681], [-5.65, 2.247, 12.679], [-9.576, 3.933, 13.682], [-12.119, 3.932, 13.692], [-4.323, 0.378, 13.795], [-7.002, 3.929, 13.94], [-1.661, 3.929, 13.953], [-4.335, 3.91, 13.975], [-1.81, 0.372, 13.976], [-6.85, 0.373, 13.974], [-12.216, 0.381, 13.972], [-9.495, 0.38, 13.969], [-10.852, 5.671, 15.05], [-10.852, 2.183, 15.056], [-8.244, 5.684, 15.105], [-0.42, 5.683, 15.116], [-3.022, 5.681, 15.128], [-8.244, 2.169, 15.113], [-5.641, 5.682, 15.123], [-0.421, 2.168, 15.124], [-3.017, 2.162, 15.147], [-5.646, 2.161, 15.142], [-6.961, 0.378, 16.361], [-6.933, 3.927, 16.365], [-9.567, 0.381, 16.328], [-9.552, 3.928, 16.288], [-12.137, 0.381, 16.333], [-12.153, 3.928, 16.295], [-1.705, 0.377, 16.371], [-1.732, 3.928, 16.378], [-4.331, 0.377, 16.292], [-4.33, 3.925, 16.369], [-8.256, 5.686, 17.587], [-8.254, 2.162, 17.586], [-10.853, 5.677, 17.564], [-10.854, 2.172, 17.562], [-0.412, 5.687, 17.598], [-0.415, 2.161, 17.598], [-3.026, 5.706, 17.607], [-3.025, 2.141, 17.611], [-5.638, 5.706, 17.595], [-5.636, 2.142, 17.599], [-6.952, 0.383, 18.835], [-6.941, 3.923, 18.837], [-9.556, 0.384, 18.821], [-9.551, 3.922, 18.818], [-12.15, 0.38, 18.825], [-12.156, 3.924, 18.824], [-1.716, 0.376, 18.855], [-1.726, 3.929, 18.857], [-4.328, 0.378, 18.826], [-4.327, 3.927, 18.847], [-8.253, 5.697, 20.052], [-8.251, 2.154, 20.063], [-10.848, 5.695, 20.046], [-10.859, 2.155, 20.057], [-0.412, 5.698, 20.075], [-0.422, 2.152, 20.065], [-3.028, 5.702, 20.082], [-3.022, 2.149, 20.073], [-5.642, 5.702, 20.046], [-5.628, 2.15, 20.051], [-9.554, 3.905, 21.302], [-9.554, 0.397, 21.303], [-12.159, 3.924, 21.306], [-12.154, 0.376, 21.301], [-1.723, 3.945, 21.326], [-1.722, 0.358, 21.331], [-4.327, 3.936, 21.299], [-4.328, 0.369, 21.302], [-6.944, 3.912, 21.289], [-6.949, 0.395, 21.29], [-8.248, 5.696, 22.529], [-8.248, 2.16, 22.592], [-10.833, 5.691, 22.53], [-10.866, 2.151, 22.579], [-0.423, 5.699, 22.591], [-0.444, 2.149, 22.542], [-3.037, 5.695, 22.618], [-3.012, 2.152, 22.552], [-5.647, 5.701, 22.508], [-5.614, 2.155, 22.522]]}, "structure_relaxed_in_r2scan": {"lattice_angstrom": [[0.0, 7.089, 0.0], [-13.038, 0.0, 0.0], [-5.408, -1.584, 39.001]], "species": ["Ni", "Ni", "Ni", "Ni", "Ni", "Ni", "Ni", "Ni", "Ni", "Ni", "V", "V", "V", "V", "V", "V", "V", "V", "V", "V", "Ni", "Ni", "Ni", "Ni", "Ni", "Ni", "Ni", "Ni", "Ni", "Se", "Se", "Se", "Se", "Se", "Se", "Cd", "Cd", "Cd", "Se", "Cd", "Se", "Se", "Cd", "Cd", "Cd", "Se", "Cd", "Se", "Cd", "Se", "Cd", "Se", "Cd", "Se", "Cd", "Se", "Cd", "Se", "Cd", "Se", "Cd", "Se", "Cd", "Se", "Cd", "Se", "Cd", "Se", "Cd", "Se", "Cd", "Se", "Cd", "Se", "Cd", "Se", "Cd", "Se", "Cd", "Se", "Cd", "Se", "Cd", "Se", "Cd", "Se", "Cd", "Se", "Cd", "Se", "Cd", "Se", "Cd", "Cd", "Se", "Se", "Se", "Cd", "Cd", "Cd", "Cd", "Cd", "Se", "Se", "Se", "Se", "Se", "Ni", "Ni", "Ni", "Ni", "Ni", "Ni", "Ni", "Ni", "Ni", "Ni", "V", "V", "V", "V", "V", "V", "V", "V", "V", "V", "Ni", "Ni", "Ni", "Ni", "Ni", "Ni", "Ni", "Ni", "Ni", "Ni", "Ni", "Ni", "Ni", "Ni", "Ni", "Ni", "Ni", "Ni", "Ni", "Ni", "V", "V", "V", "V", "V", "V", "V", "V", "V", "V", "Ni", "Ni", "Ni", "Ni", "Ni", "Ni", "Ni", "Ni", "Ni", "Ni", "Ni", "Ni", "Ni", "Ni", "Ni", "Ni", "Ni", "Ni", "Ni", "Ni", "V", "V", "V", "V", "V", "V", "V", "V", "V", "V", "Ni", "Ni", "Ni", "Ni", "Ni", "Ni", "Ni", "Ni", "Ni", "Ni"], "cartesian_positions_angstrom": [[-1.508, 1.971, -15.23], [-6.741, 1.94, -15.234], [-1.494, 5.519, -15.24], [-6.751, 5.516, -15.227], [-11.96, 1.993, -15.223], [-4.128, 1.937, -15.204], [-4.137, 5.523, -15.204], [-11.967, 5.484, -15.196], [-9.374, 5.521, -15.162], [-9.372, 1.969, -15.153], [-2.76, 0.165, -14.084], [-10.668, 3.756, -14.08], [-7.899, 3.71, -14.076], [-0.092, 0.197, -14.12], [-5.533, 0.185, -14.061], [-0.326, 3.75, -14.085], [-5.318, 3.719, -13.938], [-8.191, 0.194, -13.886], [-2.867, 3.746, -13.844], [-10.678, 0.186, -13.753], [-1.474, 1.812, -12.761], [-1.368, 5.666, -12.791], [-6.725, 1.932, -12.787], [-6.688, 5.508, -12.788], [-9.208, 5.187, -12.722], [-4.137, 1.685, -12.736], [-12.021, 2.23, -12.754], [-4.141, 5.767, -12.738], [-9.338, 2.284, -12.667], [-12.664, 0.114, -11.76], [-9.32, 0.156, -11.602], [-4.242, 3.748, -11.613], [-0.534, 3.751, -11.586], [-7.714, 3.708, -11.524], [-5.692, 0.184, -11.468], [-2.687, 0.013, -11.059], [-10.777, 3.896, -11.029], [-2.374, 2.513, -9.932], [-10.838, 4.277, -8.326], [-2.22, 0.044, -8.328], [-6.492, 4.314, -8.341], [-2.19, 4.405, -8.06], [-10.856, 6.818, -7.812], [-6.468, 6.786, -7.744], [-8.586, 3.614, -6.961], [-8.683, 0.892, -6.932], [-4.448, 3.59, -6.897], [-4.353, 0.905, -6.85], [-13.018, 3.528, -6.915], [-13.039, 0.839, -6.926], [-4.346, 7.088, -4.391], [-4.346, 4.424, -4.391], [-13.038, 7.088, -4.391], [-13.038, 4.424, -4.391], [-8.692, 7.088, -4.391], [-8.692, 4.424, -4.391], [-6.519, 3.544, -3.136], [-6.519, 0.879, -3.136], [-2.173, 3.544, -3.136], [-2.173, 0.879, -3.136], [-10.865, 3.544, -3.136], [-10.865, 0.879, -3.136], [-2.173, 7.088, -0.627], [-2.173, 4.424, -0.627], [-10.865, 7.088, -0.627], [-10.865, 4.424, -0.627], [-6.519, 7.088, -0.627], [-6.519, 4.424, -0.627], [-4.346, 3.544, 0.627], [-4.346, 0.879, 0.627], [-13.038, 3.544, 0.627], [-13.038, 0.879, 0.627], [-8.692, 3.544, 0.627], [-8.692, 0.879, 0.627], [-13.038, 7.088, 3.136], [-13.038, 4.424, 3.136], [-8.692, 7.088, 3.136], [-8.692, 4.424, 3.136], [-4.346, 7.088, 3.136], [-4.346, 4.424, 3.136], [-2.173, 3.544, 4.391], [-2.173, 0.879, 4.391], [-10.865, 3.544, 4.391], [-10.865, 0.879, 4.391], [-6.519, 3.544, 4.391], [-6.519, 0.879, 4.391], [-10.862, 7.123, 6.896], [-10.863, 4.421, 6.959], [-6.497, 7.094, 6.912], [-6.547, 4.424, 6.878], [-2.188, 7.093, 6.912], [-2.139, 4.423, 6.878], [-8.662, 3.327, 7.903], [-0.024, 3.325, 7.903], [-4.342, 0.882, 8.135], [-8.719, 0.763, 8.264], [-13.005, 0.762, 8.266], [-4.343, 3.703, 8.306], [-4.335, 6.228, 10.139], [-9.396, 0.399, 10.877], [-12.321, 0.4, 10.879], [-4.335, 3.644, 10.986], [-6.549, 0.407, 11.454], [-1.369, 3.915, 11.443], [-2.123, 0.407, 11.463], [-7.31, 3.915, 11.439], [-10.858, 3.927, 11.444], [-10.858, 6.002, 12.544], [-10.857, 1.869, 12.57], [-3.054, 5.587, 12.614], [-5.614, 5.59, 12.609], [-8.164, 5.822, 12.643], [-0.506, 5.818, 12.649], [-0.467, 2.064, 12.677], [-8.203, 2.06, 12.67], [-3.004, 2.248, 12.676], [-5.666, 2.244, 12.672], [-9.585, 3.934, 13.684], [-12.116, 3.936, 13.692], [-4.33, 0.389, 13.798], [-7.009, 3.934, 13.954], [-1.658, 3.933, 13.963], [-4.335, 3.912, 13.937], [-1.792, 0.379, 13.973], [-6.875, 0.378, 13.965], [-12.208, 0.38, 13.942], [-9.503, 0.38, 13.937], [-10.853, 5.685, 15.04], [-10.854, 2.173, 15.048], [-8.239, 5.696, 15.108], [-0.428, 5.695, 15.115], [-3.013, 5.686, 15.111], [-8.237, 2.158, 15.115], [-5.653, 5.688, 15.105], [-0.431, 2.159, 15.125], [-3.008, 2.165, 15.139], [-5.655, 2.162, 15.13], [-6.956, 0.379, 16.35], [-6.926, 3.929, 16.349], [-9.57, 0.384, 16.31], [-9.562, 3.928, 16.272], [-12.136, 0.382, 16.313], [-12.144, 3.929, 16.276], [-1.711, 0.375, 16.362], [-1.738, 3.933, 16.363], [-4.332, 0.375, 16.281], [-4.332, 3.931, 16.344], [-8.26, 5.693, 17.586], [-8.254, 2.16, 17.585], [-10.849, 5.682, 17.553], [-10.859, 2.173, 17.553], [-0.404, 5.693, 17.595], [-0.417, 2.159, 17.594], [-3.023, 5.705, 17.601], [-3.021, 2.147, 17.602], [-5.648, 5.707, 17.584], [-5.634, 2.146, 17.588], [-6.955, 0.387, 18.84], [-6.943, 3.922, 18.837], [-9.554, 0.39, 18.826], [-9.552, 3.918, 18.816], [-12.153, 0.382, 18.826], [-12.156, 3.925, 18.818], [-1.718, 0.374, 18.86], [-1.727, 3.934, 18.86], [-4.325, 0.376, 18.82], [-4.325, 3.931, 18.846], [-8.253, 5.694, 20.045], [-8.252, 2.157, 20.068], [-10.851, 5.692, 20.034], [-10.859, 2.159, 20.051], [-0.411, 5.696, 20.07], [-0.422, 2.155, 20.057], [-3.029, 5.703, 20.085], [-3.027, 2.148, 20.066], [-5.639, 5.704, 20.035], [-5.623, 2.149, 20.041], [-9.555, 3.91, 21.307], [-9.556, 0.394, 21.308], [-12.159, 3.924, 21.304], [-12.154, 0.379, 21.3], [-1.722, 3.946, 21.335], [-1.713, 0.36, 21.339], [-4.326, 3.939, 21.302], [-4.327, 0.372, 21.298], [-6.939, 3.914, 21.29], [-6.95, 0.395, 21.298], [-8.244, 5.694, 22.541], [-8.252, 2.157, 22.61], [-10.831, 5.691, 22.536], [-10.855, 2.149, 22.582], [-0.429, 5.698, 22.594], [-0.45, 2.152, 22.552], [-3.029, 5.697, 22.636], [-3.007, 2.155, 22.562], [-5.658, 5.704, 22.51], [-5.609, 2.157, 22.528]]}}, {"contact_face": "(001)", "contact_strains_percent": [6.4, -1.8], "area_angstrom2": 92.4, "formula": "Cd34Ni80Se41V40", "electron_barrier_eV": -0.29, "hole_barrier_eV": 1.7, "interface_energy_J_per_m2": 0.98, "depth_of_the_deepest_atom_whose_bonding_differs_from_the_bulks_angstrom": 4.3, "k_mesh": [4, 2, 1], "largest_force_eV_per_angstrom": 0.1, "relaxation_settled": true, "thickest_mixed_layer_angstrom": 0.0, "contact_atoms": 120, "contact_atoms_over_3.6_angstrom_from_the_semiconductors": 81, "structure_from_the_learned_potential": {"lattice_angstrom": [[4.346, 7.089, 0.0], [-8.692, 7.089, 0.0], [-5.374, -0.349, 37.875]], "species": ["Ni", "Ni", "Ni", "Ni", "Ni", "Ni", "Ni", "Ni", "Ni", "Ni", "V", "V", "V", "V", "V", "V", "V", "V", "V", "V", "Ni", "Ni", "Ni", "Ni", "Ni", "Ni", "Ni", "Ni", "Ni", "Ni", "Se", "Se", "Se", "Se", "Se", "Se", "Cd", "Cd", "Cd", "Se", "Cd", "Se", "Se", "Cd", "Cd", "Se", "Cd", "Se", "Cd", "Se", "Cd", "Se", "Cd", "Se", "Cd", "Se", "Cd", "Se", "Cd", "Se", "Cd", "Se", "Cd", "Se", "Cd", "Se", "Cd", "Se", "Cd", "Se", "Cd", "Se", "Cd", "Se", "Cd", "Se", "Cd", "Se", "Cd", "Se", "Cd", "Se", "Cd", "Se", "Cd", "Se", "Cd", "Se", "Cd", "Se", "Cd", "Se", "Se", "Cd", "Cd", "Se", "Se", "Cd", "Cd", "Cd", "Se", "Se", "Se", "Se", "Se", "Ni", "Ni", "Ni", "Ni", "Ni", "Ni", "Ni", "Ni", "Ni", "Ni", "V", "V", "V", "V", "V", "V", "V", "V", "V", "V", "Ni", "Ni", "Ni", "Ni", "Ni", "Ni", "Ni", "Ni", "Ni", "Ni", "Ni", "Ni", "Ni", "Ni", "Ni", "Ni", "Ni", "Ni", "Ni", "Ni", "V", "V", "V", "V", "V", "V", "V", "V", "V", "V", "Ni", "Ni", "Ni", "Ni", "Ni", "Ni", "Ni", "Ni", "Ni", "Ni", "Ni", "Ni", "Ni", "Ni", "Ni", "Ni", "Ni", "Ni", "Ni", "Ni", "V", "V", "V", "V", "V", "V", "V", "V", "V", "V", "Ni", "Ni", "Ni", "Ni", "Ni", "Ni", "Ni", "Ni", "Ni", "Ni"], "cartesian_positions_angstrom": [[-4.516, 4.004, -14.661], [-2.33, 5.444, -14.65], [-6.71, 6.869, -14.639], [-0.185, 6.865, -14.657], [-2.407, 9.682, -14.634], [-0.188, 2.622, -14.63], [2.027, 4.04, -14.61], [-4.562, 8.259, -14.594], [1.966, 8.275, -14.61], [-4.52, 12.567, -14.566], [-2.343, 3.326, -13.567], [-0.365, 8.959, -13.505], [-0.025, 4.795, -13.503], [-4.537, 10.41, -13.451], [-2.259, 11.836, -13.452], [-6.784, 8.992, -13.439], [-2.472, 7.51, -13.331], [-4.463, 6.071, -13.295], [2.059, 6.187, -13.276], [-0.262, 0.547, -13.184], [-6.648, 6.842, -12.24], [-0.228, 6.922, -12.217], [-2.124, 5.263, -12.189], [-4.334, 3.803, -12.174], [-4.604, 8.314, -12.138], [-2.418, 9.761, -12.143], [-4.354, 12.451, -12.103], [-0.396, 2.837, -12.138], [1.7, 8.527, -12.141], [2.073, 3.932, -12.079], [2.884, 6.867, -11.001], [0.096, 4.945, -11.018], [-7.367, 8.679, -11.057], [-3.513, 6.635, -10.925], [-4.425, 10.372, -10.953], [-0.564, 8.859, -10.904], [-1.894, 12.0, -10.586], [-2.367, 3.308, -10.336], [-6.503, 7.004, -7.576], [2.164, 4.188, -8.322], [-2.226, 6.904, -8.29], [-2.194, 4.277, -7.968], [-2.136, 11.533, -8.036], [2.166, 6.751, -8.104], [-0.038, 10.474, -6.808], [-0.039, 7.832, -7.04], [-4.448, 10.715, -6.9], [-4.225, 8.022, -6.922], [0.132, 3.568, -6.863], [-0.117, 0.877, -6.928], [0.0, 7.088, -4.391], [0.0, 4.424, -4.391], [-4.346, 7.088, -4.391], [-4.346, 4.424, -4.391], [-4.346, 14.177, -4.391], [-4.346, 11.513, -4.391], [-2.173, 3.544, -3.136], [2.173, 7.968, -3.136], [-2.173, 10.633, -3.136], [-2.173, 7.968, -3.136], [-6.519, 10.633, -3.136], [-6.519, 7.968, -3.136], [2.173, 7.088, -0.627], [2.173, 4.424, -0.627], [-2.173, 7.088, -0.627], [-2.173, 4.424, -0.627], [-6.519, 7.088, -0.627], [-2.173, 11.513, -0.627], [0.0, 3.544, 0.627], [0.0, 0.879, 0.627], [0.0, 10.633, 0.627], [0.0, 7.968, 0.627], [-4.346, 10.633, 0.627], [-4.346, 7.968, 0.627], [-4.346, 14.177, 3.136], [-4.346, 11.513, 3.136], [0.0, 7.088, 3.136], [0.0, 4.424, 3.136], [-4.346, 7.088, 3.136], [-4.346, 4.424, 3.136], [-6.519, 10.633, 4.391], [-6.519, 7.968, 4.391], [-2.173, 3.544, 4.391], [2.173, 7.968, 4.391], [-2.173, 10.633, 4.391], [-2.173, 7.968, 4.391], [-6.319, 7.063, 6.886], [-2.111, 11.456, 7.002], [2.134, 6.993, 6.784], [2.241, 4.349, 6.959], [-2.293, 7.135, 6.895], [-2.235, 4.407, 6.935], [-0.022, 0.717, 8.006], [-4.279, 10.484, 8.205], [0.021, 10.38, 8.166], [0.01, 7.74, 8.121], [-4.33, 7.901, 8.307], [-0.016, 3.272, 7.638], [0.755, 6.494, 10.349], [3.34, 8.049, 10.422], [-3.392, 3.553, 10.888], [-4.464, 11.645, 10.886], [-5.815, 6.428, 10.98], [-7.348, 9.782, 10.948], [-2.322, 8.306, 11.036], [2.902, 6.066, 12.062], [0.706, 4.608, 12.156], [-3.285, 5.696, 12.11], [-1.127, 11.423, 12.078], [-5.512, 8.612, 12.069], [-7.729, 7.339, 12.097], [-3.358, 10.047, 12.081], [1.193, 8.508, 12.124], [-1.287, 3.073, 12.137], [-0.97, 6.917, 12.214], [-5.601, 10.834, 13.155], [-3.408, 12.237, 13.194], [-1.21, 9.239, 13.276], [0.987, 2.348, 13.354], [-3.486, 3.592, 13.398], [-3.338, 7.892, 13.307], [-5.517, 6.499, 13.373], [3.234, 8.008, 13.443], [0.996, 6.535, 13.5], [-1.281, 5.05, 13.521], [-3.406, 10.07, 14.503], [3.164, 5.804, 14.544], [-5.551, 8.661, 14.522], [-1.249, 11.459, 14.537], [-7.698, 7.234, 14.561], [-3.406, 5.783, 14.59], [0.953, 4.392, 14.62], [0.968, 8.635, 14.627], [-1.223, 2.97, 14.644], [-1.212, 7.202, 14.649], [0.967, 6.503, 15.859], [-5.562, 10.769, 15.744], [-3.392, 7.94, 15.778], [-1.207, 5.094, 15.873], [0.952, 2.251, 15.817], [-5.554, 6.517, 15.807], [-3.395, 3.682, 15.829], [3.134, 7.908, 15.822], [-3.385, 12.186, 15.747], [-1.224, 9.355, 15.771], [0.965, 4.369, 17.085], [-5.562, 8.649, 17.014], [-3.39, 5.816, 17.068], [-1.219, 2.956, 17.098], [-7.726, 7.21, 17.042], [-1.223, 11.477, 17.027], [0.952, 8.644, 17.082], [3.144, 5.784, 17.046], [-3.394, 10.065, 16.999], [-1.218, 7.236, 17.09], [0.961, 6.507, 18.325], [-5.556, 10.762, 18.273], [-3.395, 7.938, 18.285], [-1.218, 5.098, 18.339], [0.963, 2.247, 18.304], [-5.564, 6.516, 18.286], [-3.396, 3.687, 18.312], [3.137, 7.918, 18.312], [-3.387, 12.181, 18.271], [-1.224, 9.355, 18.286], [0.953, 4.378, 19.541], [-5.556, 8.64, 19.502], [-3.389, 5.815, 19.537], [-1.215, 2.963, 19.544], [-7.735, 7.212, 19.527], [-1.219, 11.478, 19.504], [0.964, 8.643, 19.531], [3.128, 5.794, 19.531], [-3.386, 10.059, 19.498], [-1.213, 7.23, 19.55], [0.959, 2.245, 20.764], [-5.566, 6.511, 20.754], [-3.387, 3.694, 20.771], [3.135, 7.915, 20.794], [-3.398, 12.191, 20.752], [-1.203, 9.342, 20.757], [0.955, 6.514, 20.79], [-5.567, 10.769, 20.744], [-3.381, 7.918, 20.769], [-1.222, 5.112, 20.814], [0.951, 4.379, 22.027], [-5.553, 8.637, 21.98], [-3.392, 5.805, 22.055], [-1.218, 2.973, 22.018], [-7.734, 7.22, 22.045], [-1.22, 11.469, 21.977], [0.961, 8.654, 22.008], [3.134, 5.795, 22.054], [-3.38, 10.048, 21.97], [-1.225, 7.235, 22.078]]}, "structure_relaxed_in_r2scan": {"lattice_angstrom": [[4.346, 7.089, 0.0], [-8.692, 7.089, 0.0], [-5.364, -0.34, 37.881]], "species": ["Ni", "Ni", "Ni", "Ni", "Ni", "Ni", "Ni", "Ni", "Ni", "Ni", "V", "V", "V", "V", "V", "V", "V", "V", "V", "V", "Ni", "Ni", "Ni", "Ni", "Ni", "Ni", "Ni", "Ni", "Ni", "Ni", "Se", "Se", "Se", "Se", "Se", "Se", "Cd", "Cd", "Cd", "Se", "Cd", "Se", "Se", "Cd", "Cd", "Se", "Cd", "Se", "Cd", "Se", "Cd", "Se", "Cd", "Se", "Cd", "Se", "Cd", "Se", "Cd", "Se", "Cd", "Se", "Cd", "Se", "Cd", "Se", "Cd", "Se", "Cd", "Se", "Cd", "Se", "Cd", "Se", "Cd", "Se", "Cd", "Se", "Cd", "Se", "Cd", "Se", "Cd", "Se", "Cd", "Se", "Cd", "Se", "Cd", "Se", "Cd", "Se", "Se", "Cd", "Cd", "Se", "Se", "Cd", "Cd", "Cd", "Se", "Se", "Se", "Se", "Se", "Ni", "Ni", "Ni", "Ni", "Ni", "Ni", "Ni", "Ni", "Ni", "Ni", "V", "V", "V", "V", "V", "V", "V", "V", "V", "V", "Ni", "Ni", "Ni", "Ni", "Ni", "Ni", "Ni", "Ni", "Ni", "Ni", "Ni", "Ni", "Ni", "Ni", "Ni", "Ni", "Ni", "Ni", "Ni", "Ni", "V", "V", "V", "V", "V", "V", "V", "V", "V", "V", "Ni", "Ni", "Ni", "Ni", "Ni", "Ni", "Ni", "Ni", "Ni", "Ni", "Ni", "Ni", "Ni", "Ni", "Ni", "Ni", "Ni", "Ni", "Ni", "Ni", "V", "V", "V", "V", "V", "V", "V", "V", "V", "V", "Ni", "Ni", "Ni", "Ni", "Ni", "Ni", "Ni", "Ni", "Ni", "Ni"], "cartesian_positions_angstrom": [[-4.496, 3.987, -14.645], [-2.331, 5.427, -14.648], [-6.721, 6.855, -14.647], [-0.203, 6.865, -14.661], [-2.416, 9.673, -14.628], [-0.197, 2.624, -14.632], [2.028, 4.029, -14.613], [-4.587, 8.26, -14.587], [1.95, 8.283, -14.595], [-4.524, 12.546, -14.557], [-2.313, 3.32, -13.541], [-0.33, 8.956, -13.515], [-0.051, 4.784, -13.491], [-4.534, 10.399, -13.414], [-2.253, 11.815, -13.432], [-6.803, 8.974, -13.449], [-2.498, 7.501, -13.374], [-4.53, 6.073, -13.31], [2.041, 6.182, -13.278], [-0.268, 0.527, -13.208], [-6.681, 6.844, -12.247], [-0.283, 6.932, -12.249], [-2.15, 5.309, -12.196], [-4.338, 3.807, -12.158], [-4.596, 8.285, -12.125], [-2.375, 9.708, -12.147], [-4.414, 12.418, -12.106], [-0.335, 2.793, -12.148], [1.658, 8.533, -12.121], [2.021, 3.935, -12.146], [2.887, 6.898, -10.994], [0.083, 4.967, -11.0], [-7.245, 8.722, -11.018], [-3.502, 6.636, -10.856], [-4.276, 10.362, -10.899], [-0.512, 8.871, -10.871], [-1.889, 12.04, -10.594], [-2.29, 3.324, -10.371], [-6.495, 7.068, -7.638], [2.177, 4.186, -8.288], [-2.229, 6.93, -8.366], [-2.188, 4.281, -7.964], [-2.123, 11.582, -8.002], [2.162, 6.759, -8.15], [-0.028, 10.46, -6.833], [-0.045, 7.814, -7.029], [-4.416, 10.706, -6.924], [-4.212, 8.024, -6.897], [0.124, 3.552, -6.878], [-0.12, 0.869, -6.911], [0.0, 7.088, -4.391], [0.0, 4.424, -4.391], [-4.346, 7.088, -4.391], [-4.346, 4.424, -4.391], [-4.346, 14.177, -4.391], [-4.346, 11.513, -4.391], [-2.173, 3.544, -3.136], [2.173, 7.968, -3.136], [-2.173, 10.633, -3.136], [-2.173, 7.968, -3.136], [-6.519, 10.633, -3.136], [-6.519, 7.968, -3.136], [2.173, 7.088, -0.627], [2.173, 4.424, -0.627], [-2.173, 7.088, -0.627], [-2.173, 4.424, -0.627], [-6.519, 7.088, -0.627], [-2.173, 11.513, -0.627], [0.0, 3.544, 0.627], [0.0, 0.879, 0.627], [0.0, 10.633, 0.627], [0.0, 7.968, 0.627], [-4.346, 10.633, 0.627], [-4.346, 7.968, 0.627], [-4.346, 14.177, 3.136], [-4.346, 11.513, 3.136], [0.0, 7.088, 3.136], [0.0, 4.424, 3.136], [-4.346, 7.088, 3.136], [-4.346, 4.424, 3.136], [-6.519, 10.633, 4.391], [-6.519, 7.968, 4.391], [-2.173, 3.544, 4.391], [2.173, 7.968, 4.391], [-2.173, 10.633, 4.391], [-2.173, 7.968, 4.391], [-6.345, 7.032, 6.9], [-2.109, 11.433, 6.992], [2.091, 6.966, 6.782], [2.235, 4.333, 6.936], [-2.294, 7.121, 6.917], [-2.227, 4.402, 6.924], [-0.049, 0.694, 7.94], [-4.284, 10.486, 8.237], [0.03, 10.392, 8.207], [-0.002, 7.738, 8.126], [-4.35, 7.894, 8.273], [-0.011, 3.264, 7.676], [0.682, 6.472, 10.409], [3.275, 7.923, 10.382], [-3.361, 3.604, 10.854], [-4.587, 11.472, 10.876], [-5.934, 6.407, 10.953], [-7.632, 9.714, 10.908], [-2.382, 8.269, 10.992], [2.965, 6.024, 12.08], [0.756, 4.579, 12.19], [-3.238, 5.724, 12.107], [-1.113, 11.448, 12.088], [-5.508, 8.626, 12.083], [-7.738, 7.419, 12.116], [-3.316, 10.037, 12.126], [1.216, 8.557, 12.116], [-1.207, 3.043, 12.088], [-1.016, 6.992, 12.256], [-5.528, 10.842, 13.243], [-3.383, 12.258, 13.185], [-1.201, 9.264, 13.301], [1.039, 2.38, 13.396], [-3.472, 3.612, 13.385], [-3.316, 7.914, 13.329], [-5.526, 6.514, 13.365], [3.25, 8.003, 13.426], [1.009, 6.551, 13.447], [-1.249, 5.063, 13.501], [-3.399, 10.079, 14.538], [3.172, 5.84, 14.551], [-5.535, 8.656, 14.542], [-1.231, 11.475, 14.537], [-7.685, 7.255, 14.566], [-3.387, 5.781, 14.579], [0.945, 4.427, 14.628], [1.001, 8.638, 14.609], [-1.223, 2.981, 14.615], [-1.182, 7.185, 14.663], [0.99, 6.518, 15.847], [-5.549, 10.792, 15.748], [-3.373, 7.934, 15.78], [-1.214, 5.089, 15.866], [0.961, 2.272, 15.812], [-5.543, 6.517, 15.796], [-3.416, 3.684, 15.811], [3.157, 7.925, 15.814], [-3.387, 12.201, 15.734], [-1.228, 9.351, 15.762], [0.953, 4.384, 17.087], [-5.549, 8.651, 17.025], [-3.386, 5.816, 17.067], [-1.224, 2.962, 17.089], [-7.704, 7.222, 17.049], [-1.225, 11.479, 17.029], [0.963, 8.652, 17.07], [3.147, 5.804, 17.056], [-3.396, 10.068, 17.009], [-1.195, 7.229, 17.093], [0.968, 6.511, 18.334], [-5.561, 10.772, 18.281], [-3.384, 7.936, 18.296], [-1.214, 5.103, 18.352], [0.96, 2.254, 18.307], [-5.556, 6.517, 18.296], [-3.39, 3.693, 18.31], [3.144, 7.921, 18.32], [-3.388, 12.187, 18.276], [-1.221, 9.355, 18.286], [0.964, 4.379, 19.542], [-5.559, 8.644, 19.503], [-3.39, 5.817, 19.545], [-1.215, 2.967, 19.541], [-7.731, 7.218, 19.532], [-1.216, 11.476, 19.504], [0.959, 8.65, 19.522], [3.14, 5.797, 19.542], [-3.387, 10.06, 19.499], [-1.218, 7.234, 19.56], [0.944, 2.25, 20.765], [-5.567, 6.51, 20.765], [-3.372, 3.699, 20.772], [3.116, 7.919, 20.798], [-3.375, 12.189, 20.762], [-1.203, 9.346, 20.756], [0.955, 6.515, 20.797], [-5.552, 10.772, 20.753], [-3.399, 7.924, 20.777], [-1.205, 5.113, 20.827], [0.966, 4.37, 22.043], [-5.572, 8.647, 21.99], [-3.379, 5.816, 22.07], [-1.215, 2.973, 22.04], [-7.752, 7.221, 22.054], [-1.196, 11.466, 21.992], [0.959, 8.663, 22.014], [3.138, 5.791, 22.076], [-3.373, 10.048, 21.99], [-1.237, 7.238, 22.098]]}}, {"contact_face": "(110)", "contact_strains_percent": [0.0, -5.6], "area_angstrom2": 61.6, "formula": "Cd23Ni56Se28V28", "electron_barrier_eV": -0.22, "hole_barrier_eV": 1.63, "interface_energy_J_per_m2": 1.0, "rough_electron_barriers_at_the_semiconductors_upper_and_lower_faces_from_the_field_in_its_middle_eV": [-0.45, 0.02], "depth_of_the_deepest_atom_whose_bonding_differs_from_the_bulks_angstrom": 3.7, "k_mesh": [4, 4, 1], "largest_force_eV_per_angstrom": 0.057, "relaxation_settled": true, "thickest_mixed_layer_angstrom": 0.0, "contact_atoms": 84, "contact_atoms_over_3.6_angstrom_from_the_semiconductors": 60, "structure_from_the_learned_potential": {"lattice_angstrom": [[4.346, 7.089, 0.0], [-4.346, 7.089, 0.0], [2.233, -0.764, 38.291]], "species": ["Ni", "Ni", "V", "Ni", "V", "Ni", "Ni", "Ni", "V", "V", "Ni", "Ni", "Ni", "Ni", "Ni", "Ni", "Ni", "Ni", "Ni", "Ni", "V", "V", "V", "V", "Se", "Se", "Se", "Se", "Cd", "Se", "Cd", "Se", "Cd", "Cd", "Se", "Cd", "Se", "Cd", "Se", "Cd", "Se", "Cd", "Se", "Cd", "Se", "Cd", "Se", "Cd", "Se", "Cd", "Se", "Cd", "Se", "Cd", "Se", "Cd", "Se", "Cd", "Se", "Cd", "Se", "Cd", "Se", "Cd", "Se", "Se", "Se", "Cd", "Cd", "Cd", "Cd", "Se", "Se", "Se", "Se", "V", "V", "Ni", "Ni", "Ni", "Ni", "Ni", "Ni", "V", "V", "Ni", "Ni", "Ni", "Ni", "Ni", "Ni", "V", "V", "V", "V", "Ni", "Ni", "Ni", "Ni", "Ni", "Ni", "Ni", "Ni", "V", "V", "V", "V", "Ni", "Ni", "Ni", "Ni", "Ni", "Ni", "Ni", "Ni", "V", "V", "V", "V", "Ni", "Ni", "Ni", "Ni", "Ni", "Ni", "Ni", "Ni", "V", "V", "V", "V", "Ni", "Ni", "Ni", "Ni"], "cartesian_positions_angstrom": [[-0.284, 11.558, -14.974], [1.891, 8.006, -14.959], [1.884, 10.325, -14.984], [-2.452, 8.021, -14.94], [-0.298, 6.813, -14.978], [-2.449, 5.634, -14.949], [-0.274, 4.483, -14.925], [-0.278, 2.078, -14.942], [1.892, 3.262, -14.932], [4.059, 6.786, -14.961], [-0.258, 9.182, -14.865], [1.906, 5.623, -14.866], [1.129, 11.536, -13.016], [-1.111, 3.218, -12.987], [3.298, 7.972, -12.955], [1.031, 6.765, -12.946], [-3.281, 6.781, -12.932], [-1.046, 7.992, -12.905], [-1.086, 10.364, -12.89], [1.104, 4.402, -12.844], [1.045, 2.024, -12.784], [-1.126, 5.616, -12.738], [3.245, 5.586, -12.695], [1.093, 9.094, -12.652], [0.411, 10.791, -10.99], [2.246, 7.28, -10.995], [-0.392, 4.104, -10.983], [-2.284, 7.619, -10.936], [2.159, 3.438, -10.4], [-2.175, 4.272, -8.222], [2.179, 6.95, -8.133], [2.178, 4.308, -7.975], [-2.18, 6.833, -8.012], [-0.112, 3.523, -6.853], [-0.005, 0.838, -6.967], [0.116, 10.597, -6.85], [0.003, 7.915, -6.977], [0.0, 14.177, -4.391], [0.0, 11.513, -4.391], [0.0, 7.088, -4.391], [0.0, 4.424, -4.391], [-2.173, 10.633, -3.136], [-2.173, 7.968, -3.136], [2.173, 10.633, -3.136], [2.173, 7.968, -3.136], [-2.173, 7.088, -0.627], [-2.173, 4.424, -0.627], [2.173, 7.088, -0.627], [2.173, 4.424, -0.627], [0.0, 10.633, 0.627], [0.0, 7.968, 0.627], [0.0, 3.544, 0.627], [0.0, 0.879, 0.627], [0.0, 7.088, 3.136], [0.0, 4.424, 3.136], [0.0, 14.177, 3.136], [0.0, 11.513, 3.136], [2.173, 10.633, 4.391], [2.173, 7.968, 4.391], [-2.173, 10.633, 4.391], [-2.173, 7.968, 4.391], [2.167, 7.014, 6.823], [2.178, 4.373, 6.986], [-2.179, 7.014, 6.823], [-2.169, 4.373, 6.986], [-0.006, 0.84, 8.018], [-0.006, 7.929, 8.018], [0.008, 3.481, 8.216], [0.008, 10.57, 8.216], [0.074, 7.097, 10.465], [0.073, 0.008, 10.465], [-0.021, 4.5, 10.849], [-0.025, 11.589, 10.851], [-2.132, 8.722, 11.086], [2.213, 8.723, 11.087], [-2.81, 4.969, 12.795], [1.536, 4.969, 12.797], [-2.849, 7.297, 12.871], [1.497, 7.298, 12.874], [-0.655, 3.742, 12.982], [-0.656, 10.832, 12.986], [-0.678, 6.124, 12.903], [3.667, 6.125, 12.903], [-0.612, 1.417, 13.024], [-0.612, 8.506, 13.025], [1.54, 2.623, 13.089], [1.54, 9.713, 13.09], [-3.613, 6.101, 14.893], [0.733, 6.103, 14.896], [-1.446, 4.921, 14.964], [2.9, 4.924, 14.968], [0.758, 3.768, 15.057], [2.919, 7.287, 15.008], [0.756, 10.856, 15.06], [-1.426, 7.287, 15.006], [-1.401, 2.568, 15.065], [-1.402, 9.658, 15.068], [0.776, 1.382, 15.073], [0.776, 8.474, 15.075], [2.152, 3.756, 17.114], [-0.024, 7.279, 17.087], [-0.025, 0.189, 17.086], [-2.196, 3.756, 17.112], [-0.021, 9.64, 17.148], [2.131, 6.12, 17.041], [-2.213, 6.121, 17.031], [-0.017, 2.552, 17.138], [-0.047, 4.925, 17.068], [-2.2, 8.471, 17.132], [2.146, 8.473, 17.133], [-0.048, 12.014, 17.072], [1.374, 2.547, 19.199], [-0.824, 6.083, 19.153], [3.522, 6.086, 19.164], [1.371, 9.642, 19.209], [-0.809, 8.443, 19.203], [1.351, 4.911, 19.175], [-2.998, 4.912, 19.169], [-0.813, 1.351, 19.193], [-0.818, 3.721, 19.186], [-3.003, 7.259, 19.169], [1.342, 7.266, 19.173], [-0.82, 10.815, 19.198], [0.585, 1.347, 21.257], [-1.599, 4.895, 21.247], [2.756, 4.899, 21.278], [0.59, 8.441, 21.291], [-1.598, 7.254, 21.248], [0.585, 3.719, 21.26], [0.563, 10.798, 21.283], [2.741, 7.26, 21.258], [-1.607, 2.527, 21.278], [-3.792, 6.066, 21.262], [0.552, 6.077, 21.25], [-1.608, 9.619, 21.289]]}, "structure_relaxed_in_r2scan": {"lattice_angstrom": [[4.346, 7.089, 0.0], [-4.346, 7.089, 0.0], [2.203, -0.793, 38.302]], "species": ["Ni", "Ni", "V", "Ni", "V", "Ni", "Ni", "Ni", "V", "V", "Ni", "Ni", "Ni", "Ni", "Ni", "Ni", "Ni", "Ni", "Ni", "Ni", "V", "V", "V", "V", "Se", "Se", "Se", "Se", "Cd", "Se", "Cd", "Se", "Cd", "Cd", "Se", "Cd", "Se", "Cd", "Se", "Cd", "Se", "Cd", "Se", "Cd", "Se", "Cd", "Se", "Cd", "Se", "Cd", "Se", "Cd", "Se", "Cd", "Se", "Cd", "Se", "Cd", "Se", "Cd", "Se", "Cd", "Se", "Cd", "Se", "Se", "Se", "Cd", "Cd", "Cd", "Cd", "Se", "Se", "Se", "Se", "V", "V", "Ni", "Ni", "Ni", "Ni", "Ni", "Ni", "V", "V", "Ni", "Ni", "Ni", "Ni", "Ni", "Ni", "V", "V", "V", "V", "Ni", "Ni", "Ni", "Ni", "Ni", "Ni", "Ni", "Ni", "V", "V", "V", "V", "Ni", "Ni", "Ni", "Ni", "Ni", "Ni", "Ni", "Ni", "V", "V", "V", "V", "Ni", "Ni", "Ni", "Ni", "Ni", "Ni", "Ni", "Ni", "V", "V", "V", "V", "Ni", "Ni", "Ni", "Ni"], "cartesian_positions_angstrom": [[-0.312, 11.589, -14.961], [1.859, 8.022, -14.992], [1.862, 10.356, -14.989], [-2.483, 8.035, -14.964], [-0.336, 6.833, -14.961], [-2.472, 5.648, -14.95], [-0.297, 4.516, -14.909], [-0.294, 2.104, -14.956], [1.859, 3.265, -14.866], [4.035, 6.832, -15.014], [-0.284, 9.217, -14.889], [1.878, 5.642, -14.899], [1.091, 11.519, -13.007], [-1.138, 3.206, -13.027], [3.252, 7.951, -12.999], [1.014, 6.753, -12.959], [-3.316, 6.765, -12.984], [-1.097, 7.971, -12.959], [-1.102, 10.333, -12.837], [1.065, 4.402, -12.852], [0.995, 1.992, -12.704], [-1.177, 5.578, -12.656], [3.2, 5.565, -12.779], [1.047, 9.047, -12.751], [0.497, 10.646, -10.991], [2.297, 7.167, -11.012], [-0.352, 3.824, -10.983], [-2.204, 7.391, -10.989], [2.25, 3.82, -10.43], [-2.152, 4.294, -8.181], [2.2, 7.02, -8.154], [2.202, 4.378, -7.914], [-2.16, 6.869, -8.086], [-0.082, 3.514, -6.869], [0.028, 0.849, -6.957], [0.13, 10.593, -6.861], [0.012, 7.928, -6.967], [0.0, 14.177, -4.391], [0.0, 11.513, -4.391], [0.0, 7.088, -4.391], [0.0, 4.424, -4.391], [-2.173, 10.633, -3.136], [-2.173, 7.968, -3.136], [2.173, 10.633, -3.136], [2.173, 7.968, -3.136], [-2.173, 7.088, -0.627], [-2.173, 4.424, -0.627], [2.173, 7.088, -0.627], [2.173, 4.424, -0.627], [0.0, 10.633, 0.627], [0.0, 7.968, 0.627], [0.0, 3.544, 0.627], [0.0, 0.879, 0.627], [0.0, 7.088, 3.136], [0.0, 4.424, 3.136], [0.0, 14.177, 3.136], [0.0, 11.513, 3.136], [2.173, 10.633, 4.391], [2.173, 7.968, 4.391], [-2.173, 10.633, 4.391], [-2.173, 7.968, 4.391], [2.178, 6.996, 6.839], [2.193, 4.356, 6.971], [-2.167, 6.996, 6.84], [-2.154, 4.355, 6.971], [0.006, 0.846, 7.999], [0.006, 7.934, 8.001], [0.025, 3.491, 8.259], [0.025, 10.579, 8.261], [0.091, 7.137, 10.488], [0.09, 0.052, 10.485], [-0.032, 4.53, 10.831], [-0.038, 11.622, 10.833], [-2.117, 8.796, 11.082], [2.227, 8.796, 11.085], [-2.754, 5.016, 12.743], [1.592, 5.017, 12.748], [-2.823, 7.34, 12.846], [1.522, 7.341, 12.852], [-0.586, 3.784, 13.012], [-0.587, 10.876, 13.017], [-0.652, 6.158, 12.897], [3.692, 6.159, 12.893], [-0.581, 1.472, 13.011], [-0.58, 8.564, 13.008], [1.602, 2.658, 13.134], [1.602, 9.749, 13.135], [-3.621, 6.069, 14.852], [0.725, 6.07, 14.86], [-1.47, 4.899, 14.949], [2.877, 4.903, 14.957], [0.752, 3.743, 15.06], [2.912, 7.276, 14.968], [0.749, 10.832, 15.062], [-1.43, 7.277, 14.966], [-1.385, 2.551, 15.094], [-1.386, 9.642, 15.098], [0.773, 1.359, 15.092], [0.772, 8.452, 15.096], [2.133, 3.732, 17.134], [-0.041, 7.252, 17.075], [-0.043, 0.161, 17.069], [-2.215, 3.732, 17.13], [-0.037, 9.607, 17.208], [2.11, 6.102, 17.016], [-2.232, 6.103, 16.999], [-0.029, 2.516, 17.194], [-0.074, 4.891, 17.051], [-2.207, 8.451, 17.131], [2.136, 8.452, 17.133], [-0.074, 11.981, 17.055], [1.373, 2.54, 19.231], [-0.85, 6.066, 19.132], [3.492, 6.073, 19.138], [1.364, 9.64, 19.24], [-0.833, 8.432, 19.224], [1.326, 4.912, 19.161], [-3.018, 4.91, 19.146], [-0.834, 1.341, 19.206], [-0.833, 3.717, 19.199], [-3.039, 7.251, 19.14], [1.304, 7.264, 19.16], [-0.837, 10.817, 19.227], [0.56, 1.333, 21.264], [-1.639, 4.882, 21.243], [2.708, 4.899, 21.282], [0.558, 8.438, 21.31], [-1.635, 7.25, 21.208], [0.558, 3.705, 21.269], [0.531, 10.783, 21.306], [2.702, 7.258, 21.232], [-1.633, 2.527, 21.29], [-3.838, 6.052, 21.224], [0.507, 6.069, 21.244], [-1.628, 9.622, 21.33]]}}, {"contact_face": "(110)", "contact_strains_percent": [0.4, -5.9], "area_angstrom2": 61.6, "formula": "Cd23Ni56Se28V28", "electron_barrier_eV": -0.2, "hole_barrier_eV": 1.61, "interface_energy_J_per_m2": 1.1, "rough_electron_barriers_at_the_semiconductors_upper_and_lower_faces_from_the_field_in_its_middle_eV": [0.06, -0.46], "depth_of_the_deepest_atom_whose_bonding_differs_from_the_bulks_angstrom": 3.7, "k_mesh": [4, 4, 1], "largest_force_eV_per_angstrom": 0.066, "relaxation_settled": true, "thickest_mixed_layer_angstrom": 0.0, "contact_atoms": 84, "contact_atoms_over_3.6_angstrom_from_the_semiconductors": 60, "structure_from_the_learned_potential": {"lattice_angstrom": [[4.346, 7.089, 0.0], [-4.346, 7.089, 0.0], [2.293, 2.212, 38.256]], "species": ["Ni", "Ni", "V", "Ni", "Ni", "Ni", "V", "Ni", "V", "V", "Ni", "Ni", "Ni", "Ni", "V", "V", "Ni", "Ni", "Ni", "Ni", "Ni", "Ni", "V", "V", "Se", "Se", "Se", "Se", "Cd", "Cd", "Cd", "Cd", "Se", "Se", "Cd", "Se", "Cd", "Se", "Cd", "Se", "Cd", "Se", "Cd", "Se", "Cd", "Se", "Cd", "Se", "Cd", "Se", "Cd", "Se", "Cd", "Se", "Cd", "Se", "Cd", "Se", "Cd", "Se", "Cd", "Se", "Cd", "Se", "Cd", "Se", "Cd", "Se", "Cd", "Se", "Cd", "Se", "Se", "Se", "Se", "V", "V", "V", "Ni", "V", "Ni", "Ni", "Ni", "Ni", "Ni", "Ni", "Ni", "Ni", "Ni", "V", "V", "V", "V", "Ni", "Ni", "Ni", "Ni", "Ni", "Ni", "Ni", "Ni", "Ni", "Ni", "Ni", "Ni", "Ni", "Ni", "V", "V", "V", "V", "Ni", "Ni", "Ni", "Ni", "Ni", "Ni", "Ni", "Ni", "V", "V", "V", "V", "Ni", "Ni", "Ni", "Ni", "Ni", "Ni", "Ni", "Ni", "V", "V", "V", "V"], "cartesian_positions_angstrom": [[0.437, 12.865, -15.052], [0.438, 5.776, -15.054], [-1.794, 6.981, -15.04], [-1.752, 4.608, -15.028], [2.596, 4.608, -15.027], [2.595, 9.313, -15.002], [2.553, 6.982, -15.037], [-1.751, 9.313, -15.001], [0.419, 3.413, -15.017], [0.42, 10.501, -15.021], [0.401, 8.152, -14.934], [0.403, 1.064, -14.933], [-1.012, 5.822, -13.113], [3.334, 5.823, -13.11], [-0.952, 3.454, -12.974], [-0.952, 10.543, -12.974], [1.236, 4.629, -12.977], [1.236, 11.717, -12.978], [1.218, 9.329, -12.936], [1.218, 2.24, -12.934], [-0.945, 8.195, -12.906], [3.401, 8.195, -12.905], [-3.218, 6.979, -12.817], [1.128, 6.979, -12.819], [-0.132, 5.154, -11.083], [-0.129, 12.244, -11.082], [-2.108, 8.071, -10.859], [2.238, 8.07, -10.858], [1.906, 10.641, -10.456], [1.906, 3.555, -10.456], [2.225, 7.032, -8.23], [-2.121, 7.032, -8.231], [-2.187, 4.39, -8.018], [2.159, 4.389, -8.018], [-0.011, 3.468, -6.821], [0.042, 0.828, -6.987], [-0.011, 10.557, -6.822], [0.042, 7.917, -6.987], [0.0, 14.177, -4.391], [0.0, 11.513, -4.391], [0.0, 7.088, -4.391], [0.0, 4.424, -4.391], [-2.173, 10.633, -3.136], [-2.173, 7.968, -3.136], [2.173, 10.633, -3.136], [2.173, 7.968, -3.136], [-2.173, 7.088, -0.627], [-2.173, 4.424, -0.627], [2.173, 7.088, -0.627], [2.173, 4.424, -0.627], [0.0, 10.633, 0.627], [0.0, 7.968, 0.627], [0.0, 3.544, 0.627], [0.0, 0.879, 0.627], [0.0, 7.088, 3.136], [0.0, 4.424, 3.136], [0.0, 14.177, 3.136], [0.0, 11.513, 3.136], [2.173, 10.633, 4.391], [2.173, 7.968, 4.391], [-2.173, 10.633, 4.391], [-2.173, 7.968, 4.391], [2.285, 7.073, 6.854], [2.172, 4.384, 6.968], [-2.286, 7.049, 6.85], [-2.176, 4.368, 6.976], [0.005, 3.281, 8.008], [-0.006, 7.868, 7.965], [-0.009, 10.507, 8.141], [0.002, 0.722, 8.233], [0.085, 6.91, 10.355], [0.131, 4.167, 10.919], [-0.031, 10.967, 10.959], [-2.483, 7.441, 10.996], [2.553, 7.789, 10.996], [-3.27, 5.592, 12.6], [-1.064, 2.093, 12.827], [-1.088, 9.144, 12.638], [-1.163, 4.428, 12.862], [1.106, 5.6, 12.839], [1.089, 3.256, 12.91], [-1.115, 6.81, 12.889], [-1.155, 11.509, 12.925], [1.082, 10.321, 12.924], [1.041, 7.942, 12.832], [3.262, 6.782, 12.96], [-3.349, 7.987, 13.018], [-2.511, 4.432, 14.865], [-0.333, 3.28, 14.952], [-0.329, 5.624, 14.943], [-0.285, 12.707, 14.929], [-2.462, 9.174, 14.932], [1.847, 9.16, 14.951], [1.838, 4.441, 14.93], [-0.334, 7.979, 14.848], [-0.349, 10.347, 14.925], [-2.521, 6.799, 14.939], [-0.354, 0.899, 14.97], [1.834, 6.816, 14.956], [0.425, 11.513, 16.993], [-1.745, 7.971, 16.987], [2.595, 7.979, 17.031], [0.427, 4.434, 17.021], [-3.922, 6.819, 17.012], [-1.752, 10.367, 17.014], [-1.752, 3.282, 17.003], [0.421, 6.828, 16.998], [0.423, 9.166, 16.992], [-1.744, 5.62, 16.992], [2.599, 5.63, 17.013], [0.426, 2.086, 17.018], [-0.992, 11.522, 19.091], [-3.157, 7.979, 19.075], [1.181, 7.98, 19.081], [-0.996, 4.433, 19.092], [3.363, 6.822, 19.088], [1.179, 3.281, 19.098], [1.176, 10.368, 19.085], [-0.988, 6.821, 19.074], [-0.993, 9.17, 19.083], [-3.161, 5.624, 19.08], [1.185, 5.631, 19.081], [-0.996, 2.086, 19.092], [1.934, 4.43, 21.176], [-0.219, 0.893, 21.148], [-0.224, 7.98, 21.146], [-2.415, 4.428, 21.173], [1.945, 6.824, 21.148], [-0.246, 3.288, 21.179], [-0.246, 10.375, 21.175], [-2.401, 6.823, 21.145], [-2.405, 9.176, 21.172], [-0.244, 12.717, 21.18], [-0.243, 5.629, 21.172], [1.942, 9.175, 21.167]]}, "structure_relaxed_in_r2scan": {"lattice_angstrom": [[4.346, 7.089, 0.0], [-4.346, 7.089, 0.0], [2.352, 2.218, 38.236]], "species": ["Ni", "Ni", "V", "Ni", "Ni", "Ni", "V", "Ni", "V", "V", "Ni", "Ni", "Ni", "Ni", "V", "V", "Ni", "Ni", "Ni", "Ni", "Ni", "Ni", "V", "V", "Se", "Se", "Se", "Se", "Cd", "Cd", "Cd", "Cd", "Se", "Se", "Cd", "Se", "Cd", "Se", "Cd", "Se", "Cd", "Se", "Cd", "Se", "Cd", "Se", "Cd", "Se", "Cd", "Se", "Cd", "Se", "Cd", "Se", "Cd", "Se", "Cd", "Se", "Cd", "Se", "Cd", "Se", "Cd", "Se", "Cd", "Se", "Cd", "Se", "Cd", "Se", "Cd", "Se", "Se", "Se", "Se", "V", "V", "V", "Ni", "V", "Ni", "Ni", "Ni", "Ni", "Ni", "Ni", "Ni", "Ni", "Ni", "V", "V", "V", "V", "Ni", "Ni", "Ni", "Ni", "Ni", "Ni", "Ni", "Ni", "Ni", "Ni", "Ni", "Ni", "Ni", "Ni", "V", "V", "V", "V", "Ni", "Ni", "Ni", "Ni", "Ni", "Ni", "Ni", "Ni", "V", "V", "V", "V", "Ni", "Ni", "Ni", "Ni", "Ni", "Ni", "Ni", "Ni", "V", "V", "V", "V"], "cartesian_positions_angstrom": [[0.436, 12.865, -15.051], [0.438, 5.776, -15.051], [-1.801, 6.99, -15.014], [-1.758, 4.621, -15.025], [2.59, 4.621, -15.023], [2.588, 9.32, -14.993], [2.544, 6.991, -15.007], [-1.761, 9.319, -14.992], [0.408, 3.419, -14.974], [0.411, 10.507, -14.982], [0.404, 8.167, -14.924], [0.406, 1.077, -14.924], [-1.005, 5.815, -13.117], [3.343, 5.814, -13.112], [-0.973, 3.459, -12.971], [-0.972, 10.547, -12.975], [1.243, 4.633, -12.965], [1.242, 11.72, -12.967], [1.215, 9.323, -12.931], [1.215, 2.234, -12.926], [-0.956, 8.195, -12.914], [3.392, 8.196, -12.916], [-3.235, 6.978, -12.782], [1.111, 6.98, -12.786], [-0.111, 5.189, -11.072], [-0.107, 12.278, -11.069], [-2.077, 8.055, -10.848], [2.271, 8.053, -10.849], [1.909, 10.635, -10.487], [1.91, 3.551, -10.489], [2.237, 7.037, -8.263], [-2.11, 7.037, -8.262], [-2.195, 4.388, -8.009], [2.151, 4.388, -8.01], [-0.021, 3.457, -6.843], [0.051, 0.815, -6.97], [-0.021, 10.546, -6.843], [0.052, 7.904, -6.97], [0.0, 14.177, -4.391], [0.0, 11.513, -4.391], [0.0, 7.088, -4.391], [0.0, 4.424, -4.391], [-2.173, 10.633, -3.136], [-2.173, 7.968, -3.136], [2.173, 10.633, -3.136], [2.173, 7.968, -3.136], [-2.173, 7.088, -0.627], [-2.173, 4.424, -0.627], [2.173, 7.088, -0.627], [2.173, 4.424, -0.627], [0.0, 10.633, 0.627], [0.0, 7.968, 0.627], [0.0, 3.544, 0.627], [0.0, 0.879, 0.627], [0.0, 7.088, 3.136], [0.0, 4.424, 3.136], [0.0, 14.177, 3.136], [0.0, 11.513, 3.136], [2.173, 10.633, 4.391], [2.173, 7.968, 4.391], [-2.173, 10.633, 4.391], [-2.173, 7.968, 4.391], [2.263, 7.049, 6.871], [2.174, 4.372, 6.955], [-2.283, 7.035, 6.867], [-2.187, 4.361, 6.963], [-0.0, 3.299, 8.04], [-0.015, 7.864, 7.965], [-0.011, 10.511, 8.193], [-0.007, 0.727, 8.198], [0.029, 6.931, 10.399], [0.066, 4.138, 10.933], [-0.063, 11.021, 10.95], [-2.517, 7.549, 10.994], [2.511, 7.751, 11.009], [-3.275, 5.592, 12.6], [-1.08, 2.091, 12.816], [-1.093, 9.156, 12.646], [-1.181, 4.426, 12.892], [1.101, 5.601, 12.807], [1.063, 3.275, 12.93], [-1.152, 6.82, 12.879], [-1.17, 11.52, 12.932], [1.042, 10.345, 12.928], [1.019, 7.95, 12.841], [3.233, 6.808, 13.0], [-3.374, 7.99, 13.022], [-2.521, 4.415, 14.879], [-0.337, 3.277, 14.961], [-0.328, 5.622, 14.913], [-0.287, 12.7, 14.916], [-2.463, 9.168, 14.912], [1.852, 9.157, 14.917], [1.829, 4.43, 14.933], [-0.346, 7.964, 14.864], [-0.362, 10.351, 14.926], [-2.529, 6.797, 14.932], [-0.353, 0.886, 14.984], [1.824, 6.814, 14.962], [0.434, 11.51, 16.995], [-1.738, 7.969, 16.983], [2.61, 7.977, 17.028], [0.439, 4.434, 17.019], [-3.908, 6.832, 17.012], [-1.738, 10.381, 17.013], [-1.736, 3.297, 16.996], [0.435, 6.845, 16.99], [0.437, 9.176, 16.974], [-1.727, 5.63, 16.983], [2.612, 5.638, 17.013], [0.437, 2.095, 17.018], [-0.979, 11.516, 19.089], [-3.143, 7.974, 19.073], [1.193, 7.971, 19.075], [-0.984, 4.426, 19.089], [3.381, 6.837, 19.081], [1.194, 3.296, 19.094], [1.192, 10.379, 19.074], [-0.97, 6.833, 19.061], [-0.978, 9.174, 19.079], [-3.145, 5.626, 19.069], [1.204, 5.634, 19.075], [-0.982, 2.094, 19.099], [1.956, 4.421, 21.176], [-0.192, 0.886, 21.14], [-0.197, 7.972, 21.136], [-2.394, 4.418, 21.171], [1.971, 6.832, 21.142], [-0.22, 3.298, 21.176], [-0.221, 10.382, 21.168], [-2.376, 6.828, 21.137], [-2.377, 9.172, 21.158], [-0.223, 12.716, 21.172], [-0.222, 5.629, 21.16], [1.968, 9.174, 21.154]]}}], "notes_on_the_results": {"notes": ["in cells 1, 2, 3 and 4 the two interfaces together are rich in the semiconductor's anions, as the search could choose among a face's endings and add atoms; a real contact with fewer to draw on could have another barrier", "at electron barriers under 0.16 eV the Fermi level is inside r²SCAN's own conduction band, whose electrons may hold the barrier up", "the search could add or remove atoms at the chemical potentials given, as if from a reservoir, and the interface energy includes what that gained; had the two crystals been their only source, with pure elements left over, the same cells would give 1.48 J/m², or less if those elements reacted in turn", "the calculated gap is 0.2 to 0.4 eV narrower than the measured one"]}, "run_times": ["structure search with the learned potential PET-MAD, 8 runs (135 to 208 atoms): 703 to 1,364 s each on 16 vCPUs (AMD EPYC, Intel Xeon).", "r²SCAN relaxation in our DFT code, 2 runs (195 to 197 atoms): 196 to 205 s each on 60 vCPUs (Intel Xeon).", "r²SCAN single point in our DFT code (197 atoms): 617 s on 60 vCPUs (AMD EPYC).", "r²SCAN single point in our DFT code (195 atoms): 213 s on 60 vCPUs (Intel Xeon).", "r²SCAN relaxation in our DFT code, 2 runs (135 atoms): 212 to 501 s each on 16 vCPUs (AMD EPYC, Intel Xeon).", "r²SCAN single point in our DFT code, 2 runs (135 atoms): 312 to 332 s each on 16 vCPUs (AMD EPYC)."]}